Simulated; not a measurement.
{"material": "amorphous Sc₀.₅Si₀.₅O₁.₅N₀.₁₇ on 4H-SiC", "family": "amorphous insulators on GaN and silicon carbide", "design": {"channel": "4H-SiC", "host": "Sc", "guest": "Si", "share": 0.5, "nitrogen": 0.1}, "what": "one periodic stack of amorphous Sc₀.₅Si₀.₅O₁.₅N₀.₁₇ and 4H-SiC(0001), with two interfaces", "formula": "Sc20C120H24N8O70Si140", "method": "Quenched from the melt with the learned potential PET-MAD, and partly relaxed in r²SCAN with the channel's inner planes held. The barriers use this stack's line-up, HSE06 edges for the channel, and dielectric-dependent PBE0 edges for the vibrating glass. The channel is two mirrored halves, whose backs are capped with hydrogen and face each other across a gap.", "check_against_measurements": {"summary": "Barriers for holes were compared with 18 photoemission values from three groups, mostly of simple oxides on GaN. A change of insulator within one group's values was 0.63 eV off, against 1.03 eV for predicting no change, but among the metal oxides alone it was hardly better than predicting no change. Barriers for electrons failed the same check (1.6 eV off, no better than no change), and oxynitrides, the interface's own dipole and the other properties are unchecked.", "properties": {"barrier for holes": {"bar": "missed, with an error in a change of 0.63 eV, where 0.5 was allowed and predicting no change gives 1.03", "least_change_taken_as_resolved": "0.65 eV"}}, "failed": {"barrier for electrons": "an error in a change of 1.63 eV, against a bar of 0.50 and 1.60 for predicting no change"}}, "known_limit": "Against 12 measured cases on GaN and SiC, ten of this method's conduction edges were within about 0.8 eV, as often high as low. MgO's was about 3 eV too low, and that of an oxide of Al and Ti 1.5 eV too high. So a change in the barrier for electrons between insulators was no better than predicting none.", "caveats": ["By our own rule, a cell is partly crystallised if its cations' strongest Bragg peak is over half a perfect crystal's. Glassy ones have 0.15 to 0.4 of it, and some lie between.", "The hybrid's gaps of these glasses can miss those of real films by about 2 eV either way. Silica's is 9.9 eV against a measured 8.9 (Afanas'ev and Stesmans, 2000), and MgO's barriers on GaN are 2.3 eV for holes and 0.1 for electrons, against a measured 1.2 and 2.8 (Supardan and colleagues, 2019)."], "against_photoemission": "This very pair wasn't compared. In the check's SiO₂ on 4H-SiC, the insulator's conduction edge over the channel's valence edge is 0.13 eV above one group's measured value, and the barrier for holes is 0.88 eV above one group's measured value. Nitrogen moves the valence edge, and this design may miss by another amount.", "quench_ps": 13.8, "partly_crystallised": false, "strongest_bragg_peak_of_the_cations": 0.29, "barriers_ev": {"electrons": 1.368, "holes": 2.077}, "r2scan_gap_at_one_k_point_ev": 2.493, "largest_force_left_ev_angstrom": 0.153, "structure_from_learned_potential": {"lattice_angstrom": [[9.228, 5.328, 0.0], [-9.228, 5.328, 0.0], [0.0, 0.0, 44.593]], "sites_fractional": [["Si", 0.9983, 0.498, 0.6156], ["Si", 0.1641, 0.8387, 0.6194], ["Si", 0.9963, 0.0028, 0.6157], ["Si", 0.1692, 0.3326, 0.6126], ["Si", 0.3303, 0.6658, 0.6145], ["Si", 0.3398, 0.1677, 0.6153], ["Si", 0.502, 0.505, 0.613], ["Si", 0.6704, 0.8417, 0.6142], ["Si", 0.5005, 0.0024, 0.613], ["Si", 0.6663, 0.3321, 0.6135], ["Si", 0.8304, 0.668, 0.6165], ["Si", 0.8305, 0.1657, 0.6117], ["C", 0.1646, 0.6693, 0.6026], ["C", 0.3324, 0.0007, 0.6009], ["C", 0.1692, 0.1646, 0.6019], ["C", 0.3332, 0.5013, 0.5991], ["C", 0.4985, 0.8332, 0.6012], ["C", 0.5009, 0.3359, 0.6006], ["C", 0.6674, 0.6713, 0.6008], ["C", 0.8349, 0.0025, 0.5986], ["C", 0.6662, 0.1679, 0.5985], ["C", 0.8326, 0.5015, 0.6014], ["C", 0.9971, 0.8352, 0.6025], ["C", 0.0017, 0.3331, 0.6002], ["Si", 0.1661, 0.6677, 0.5592], ["Si", 0.3323, 0.9998, 0.5585], ["Si", 0.1671, 0.1654, 0.5584], ["Si", 0.3332, 0.5005, 0.5574], ["Si", 0.4995, 0.833, 0.5583], ["Si", 0.4999, 0.3334, 0.5579], ["Si", 0.6672, 0.6678, 0.5582], ["Si", 0.8338, 0.9999, 0.5573], ["Si", 0.6665, 0.1669, 0.5571], ["Si", 0.8334, 0.5007, 0.5586], ["Si", 0.9994, 0.8336, 0.5593], ["Si", 0.0006, 0.3337, 0.5579], ["C", 0.1667, 0.5, 0.5441], ["C", 0.3333, 0.8333, 0.5441], ["C", 0.1667, 1.0, 0.5441], ["C", 0.3333, 0.3333, 0.5441], ["C", 0.5, 0.6667, 0.5441], ["C", 0.5, 0.1667, 0.5441], ["C", 0.6667, 0.5, 0.5441], ["C", 0.8333, 0.8333, 0.5441], ["C", 0.6667, 1.0, 0.5441], ["C", 0.8333, 0.3333, 0.5441], ["C", 0.0, 0.6667, 0.5441], ["C", 0.0, 0.1667, 0.5441], ["Si", 0.1667, 0.5, 0.5016], ["Si", 0.3333, 0.8333, 0.5016], ["Si", 0.1667, 1.0, 0.5016], ["Si", 0.3333, 0.3333, 0.5016], ["Si", 0.5, 0.6667, 0.5016], ["Si", 0.5, 0.1667, 0.5016], ["Si", 0.6667, 0.5, 0.5016], ["Si", 0.8333, 0.8333, 0.5016], ["Si", 0.6667, 1.0, 0.5016], ["Si", 0.8333, 0.3333, 0.5016], ["Si", 0.0, 0.6667, 0.5016], ["Si", 0.0, 0.1667, 0.5016], ["C", 0.1667, 0.6667, 0.4875], ["C", 0.3333, 0.0, 0.4875], ["C", 0.1667, 0.1667, 0.4875], ["C", 0.3333, 0.5, 0.4875], ["C", 0.5, 0.8333, 0.4875], ["C", 0.5, 0.3333, 0.4875], ["C", 0.6667, 0.6667, 0.4875], ["C", 0.8333, 0.0, 0.4875], ["C", 0.6667, 0.1667, 0.4875], ["C", 0.8333, 0.5, 0.4875], ["C", 0.0, 0.8333, 0.4875], ["C", 0.0, 0.3333, 0.4875], ["Si", 0.1667, 0.6667, 0.4451], ["Si", 0.3333, 0.0, 0.4451], ["Si", 0.1667, 0.1667, 0.4451], ["Si", 0.3333, 0.5, 0.4451], ["Si", 0.5, 0.8333, 0.4451], ["Si", 0.5, 0.3333, 0.4451], ["Si", 0.6667, 0.6667, 0.4451], ["Si", 0.8333, 0.0, 0.4451], ["Si", 0.6667, 0.1667, 0.4451], ["Si", 0.8333, 0.5, 0.4451], ["Si", 0.0, 0.8333, 0.4451], ["Si", 0.0, 0.3333, 0.4451], ["C", 1.0, 0.5, 0.4312], ["C", 0.1667, 0.8333, 0.4312], ["C", 0.0, 0.0, 0.4312], ["C", 0.1667, 0.3333, 0.4312], ["C", 0.3333, 0.6667, 0.4312], ["C", 0.3333, 0.1667, 0.4312], ["C", 0.5, 0.5, 0.4312], ["C", 0.6667, 0.8333, 0.4312], ["C", 0.5, 1.0, 0.4312], ["C", 0.6667, 0.3333, 0.4312], ["C", 0.8333, 0.6667, 0.4312], ["C", 0.8333, 0.1667, 0.4312], ["Si", 1.0, 0.5, 0.3887], ["Si", 0.1667, 0.8333, 0.3887], ["Si", 0.0, 0.0, 0.3887], ["Si", 0.1667, 0.3333, 0.3887], ["Si", 0.3333, 0.6667, 0.3887], ["Si", 0.3333, 0.1667, 0.3887], ["Si", 0.5, 0.5, 0.3887], ["Si", 0.6667, 0.8333, 0.3887], ["Si", 0.5, 1.0, 0.3887], ["Si", 0.6667, 0.3333, 0.3887], ["Si", 0.8333, 0.6667, 0.3887], ["Si", 0.8333, 0.1667, 0.3887], ["C", 0.1667, 0.6667, 0.3745], ["C", 0.3333, 0.0, 0.3745], ["C", 0.1667, 0.1667, 0.3745], ["C", 0.3333, 0.5, 0.3745], ["C", 0.5, 0.8333, 0.3745], ["C", 0.5, 0.3333, 0.3745], ["C", 0.6667, 0.6667, 0.3745], ["C", 0.8333, 0.0, 0.3745], ["C", 0.6667, 0.1667, 0.3745], ["C", 0.8333, 0.5, 0.3745], ["C", 0.0, 0.8333, 0.3745], ["C", 0.0, 0.3333, 0.3745], ["H", 0.1667, 0.6667, 0.3505], ["H", 0.3333, 0.0, 0.3505], ["H", 0.1667, 0.1667, 0.3505], ["H", 0.3333, 0.5, 0.3505], ["H", 0.5, 0.8333, 0.3505], ["H", 0.5, 0.3333, 0.3505], ["H", 0.6667, 0.6667, 0.3505], ["H", 0.8333, 0.0, 0.3505], ["H", 0.6667, 0.1667, 0.3505], ["H", 0.8333, 0.5, 0.3505], ["H", 0.0, 0.8333, 0.3505], ["H", 0.0, 0.3333, 0.3505], ["Si", 0.0015, 0.4956, 0.0012], ["Si", 0.16, 0.8282, 0.9982], ["Si", 0.0018, 0.9981, 0.0027], ["Si", 0.1709, 0.3338, 0.0002], ["Si", 0.3404, 0.6717, 0.9991], ["Si", 0.3272, 0.165, 0.9975], ["Si", 0.5058, 0.5028, 0.9989], ["Si", 0.6677, 0.8378, 0.0004], ["Si", 0.4999, 0.0081, 0.9991], ["Si", 0.6732, 0.338, 0.999], ["Si", 0.8359, 0.6711, 0.0017], ["Si", 0.8329, 0.1637, 0.9987], ["C", 0.1693, 0.6655, 0.0127], ["C", 0.3289, 0.9987, 0.0126], ["C", 0.1681, 0.1683, 0.0149], ["C", 0.3381, 0.5032, 0.0131], ["C", 0.5018, 0.8397, 0.0137], ["C", 0.5014, 0.3325, 0.0119], ["C", 0.6676, 0.6697, 0.014], ["C", 0.8334, 0.0004, 0.0146], ["C", 0.6696, 0.1702, 0.0133], ["C", 0.8362, 0.5024, 0.0144], ["C", 0.0014, 0.8321, 0.0159], ["C", 0.0011, 0.3294, 0.0139], ["Si", 0.1675, 0.6668, 0.0559], ["Si", 0.3321, 0.9997, 0.0556], ["Si", 0.1674, 0.1672, 0.0567], ["Si", 0.3343, 0.5007, 0.0561], ["Si", 0.5001, 0.8347, 0.0563], ["Si", 0.5, 0.3328, 0.0555], ["Si", 0.6665, 0.6672, 0.0565], ["Si", 0.8329, 0.0002, 0.0567], ["Si", 0.6672, 0.1673, 0.0561], ["Si", 0.8336, 0.5002, 0.0567], ["Si", 0.0007, 0.833, 0.0572], ["Si", 0.0, 0.332, 0.0564], ["C", 0.1667, 0.5, 0.0705], ["C", 0.3333, 0.8333, 0.0705], ["C", 0.1667, 1.0, 0.0705], ["C", 0.3333, 0.3333, 0.0705], ["C", 0.5, 0.6667, 0.0705], ["C", 0.5, 0.1667, 0.0705], ["C", 0.6667, 0.5, 0.0705], ["C", 0.8333, 0.8333, 0.0705], ["C", 0.6667, 1.0, 0.0705], ["C", 0.8333, 0.3333, 0.0705], ["C", 0.0, 0.6667, 0.0705], ["C", 0.0, 0.1667, 0.0705], ["Si", 0.1667, 0.5, 0.1129], ["Si", 0.3333, 0.8333, 0.1129], ["Si", 0.1667, 1.0, 0.1129], ["Si", 0.3333, 0.3333, 0.1129], ["Si", 0.5, 0.6667, 0.1129], ["Si", 0.5, 0.1667, 0.1129], ["Si", 0.6667, 0.5, 0.1129], ["Si", 0.8333, 0.8333, 0.1129], ["Si", 0.6667, 1.0, 0.1129], ["Si", 0.8333, 0.3333, 0.1129], ["Si", 0.0, 0.6667, 0.1129], ["Si", 0.0, 0.1667, 0.1129], ["C", 0.1667, 0.6667, 0.1271], ["C", 0.3333, 0.0, 0.1271], ["C", 0.1667, 0.1667, 0.1271], ["C", 0.3333, 0.5, 0.1271], ["C", 0.5, 0.8333, 0.1271], ["C", 0.5, 0.3333, 0.1271], ["C", 0.6667, 0.6667, 0.1271], ["C", 0.8333, 0.0, 0.1271], ["C", 0.6667, 0.1667, 0.1271], ["C", 0.8333, 0.5, 0.1271], ["C", 0.0, 0.8333, 0.1271], ["C", 0.0, 0.3333, 0.1271], ["Si", 0.1667, 0.6667, 0.1694], ["Si", 0.3333, 0.0, 0.1694], ["Si", 0.1667, 0.1667, 0.1694], ["Si", 0.3333, 0.5, 0.1694], ["Si", 0.5, 0.8333, 0.1694], ["Si", 0.5, 0.3333, 0.1694], ["Si", 0.6667, 0.6667, 0.1694], ["Si", 0.8333, 0.0, 0.1694], ["Si", 0.6667, 0.1667, 0.1694], ["Si", 0.8333, 0.5, 0.1694], ["Si", 0.0, 0.8333, 0.1694], ["Si", 0.0, 0.3333, 0.1694], ["C", 1.0, 0.5, 0.1834], ["C", 0.1667, 0.8333, 0.1834], ["C", 0.0, 0.0, 0.1834], ["C", 0.1667, 0.3333, 0.1834], ["C", 0.3333, 0.6667, 0.1834], ["C", 0.3333, 0.1667, 0.1834], ["C", 0.5, 0.5, 0.1834], ["C", 0.6667, 0.8333, 0.1834], ["C", 0.5, 1.0, 0.1834], ["C", 0.6667, 0.3333, 0.1834], ["C", 0.8333, 0.6667, 0.1834], ["C", 0.8333, 0.1667, 0.1834], ["Si", 1.0, 0.5, 0.2258], ["Si", 0.1667, 0.8333, 0.2258], ["Si", 0.0, 0.0, 0.2258], ["Si", 0.1667, 0.3333, 0.2258], ["Si", 0.3333, 0.6667, 0.2258], ["Si", 0.3333, 0.1667, 0.2258], ["Si", 0.5, 0.5, 0.2258], ["Si", 0.6667, 0.8333, 0.2258], ["Si", 0.5, 1.0, 0.2258], ["Si", 0.6667, 0.3333, 0.2258], ["Si", 0.8333, 0.6667, 0.2258], ["Si", 0.8333, 0.1667, 0.2258], ["C", 0.1667, 0.6667, 0.24], ["C", 0.3333, 0.0, 0.24], ["C", 0.1667, 0.1667, 0.24], ["C", 0.3333, 0.5, 0.24], ["C", 0.5, 0.8333, 0.24], ["C", 0.5, 0.3333, 0.24], ["C", 0.6667, 0.6667, 0.24], ["C", 0.8333, 0.0, 0.24], ["C", 0.6667, 0.1667, 0.24], ["C", 0.8333, 0.5, 0.24], ["C", 0.0, 0.8333, 0.24], ["C", 0.0, 0.3333, 0.24], ["H", 0.1667, 0.6667, 0.264], ["H", 0.3333, 0.0, 0.264], ["H", 0.1667, 0.1667, 0.264], ["H", 0.3333, 0.5, 0.264], ["H", 0.5, 0.8333, 0.264], ["H", 0.5, 0.3333, 0.264], ["H", 0.6667, 0.6667, 0.264], ["H", 0.8333, 0.0, 0.264], ["H", 0.6667, 0.1667, 0.264], ["H", 0.8333, 0.5, 0.264], ["H", 0.0, 0.8333, 0.264], ["H", 0.0, 0.3333, 0.264], ["N", 0.1607, 0.8577, 0.6558], ["Si", 0.8328, 0.0201, 0.6684], ["O", 0.2013, 0.8735, 0.8913], ["O", 0.9622, 0.8361, 0.9148], ["O", 0.8998, 0.1706, 0.6954], ["O", 0.3661, 0.1727, 0.8509], ["O", 0.9097, 0.7441, 0.7348], ["O", 0.6518, 0.3057, 0.6503], ["O", 0.3278, 0.6362, 0.6515], ["O", 0.5149, 0.8937, 0.9193], ["O", 0.8568, 0.3053, 0.7413], ["O", 0.9283, 0.5827, 0.9229], ["O", 0.1369, 0.0109, 0.7061], ["Sc", 0.4999, 0.3139, 0.8843], ["O", 0.2913, 0.9378, 0.8216], ["Si", 0.0376, 0.8404, 0.8818], ["O", 0.9312, 0.6815, 0.8651], ["O", 0.509, 0.0202, 0.6493], ["Sc", 0.7585, 0.9073, 0.8077], ["O", 0.3794, 0.0195, 0.6964], ["O", 0.1856, 0.3351, 0.9634], ["Si", 0.5123, 0.7673, 0.9405], ["O", 0.356, 0.5886, 0.8311], ["O", 0.3715, 0.1801, 0.654], ["Si", 0.3381, 0.4976, 0.663], ["Si", 0.4346, 0.6929, 0.8021], ["Sc", 0.8354, 0.3411, 0.6797], ["O", 0.3746, 0.3695, 0.9173], ["O", 0.9756, 0.1344, 0.7497], ["O", 0.9882, 0.4696, 0.9649], ["O", 0.1706, 0.0941, 0.7774], ["Sc", 0.6349, 0.1124, 0.9212], ["Sc", 0.7691, 0.657, 0.6947], ["O", 0.9047, 0.847, 0.7938], ["Sc", 0.1823, 0.0745, 0.8228], ["O", 0.7049, 0.5317, 0.808], ["O", 0.4152, 0.2661, 0.7155], ["Si", 0.8606, 0.1609, 0.7311], ["O", 0.6883, 0.0345, 0.7331], ["Sc", 0.2453, 0.2114, 0.6879], ["N", 0.304, 0.1595, 0.9592], ["Si", 0.336, 0.432, 0.8413], ["O", 0.8228, 0.1481, 0.9617], ["Sc", 0.3823, 0.0007, 0.8662], ["O", 0.8209, 0.0273, 0.8977], ["O", 0.3205, 0.4478, 0.697], ["Si", 0.6944, 0.1838, 0.8452], ["Sc", 0.6332, 0.8694, 0.8817], ["O", 0.3298, 0.6537, 0.7744], ["Si", 0.0053, 0.4258, 0.7606], ["O", 0.4949, 0.8645, 0.8113], ["Si", 0.2407, 0.2542, 0.9398], ["O", 0.4964, 0.0303, 0.9626], ["O", 0.84, 0.6772, 0.9649], ["Si", 0.9371, 0.2393, 0.8191], ["O", 0.6282, 0.2078, 0.6977], ["O", 0.7519, 0.8551, 0.7549], ["N", 0.5969, 0.0396, 0.8682], ["O", 0.9979, 0.5749, 0.7579], ["Sc", 0.3122, 0.9898, 0.9385], ["O", 0.3697, 0.6877, 0.9623], ["O", 0.0996, 0.1669, 0.9174], ["O", 0.9813, 0.0315, 0.6526], ["Si", 0.9931, 0.6531, 0.727], ["Sc", 0.5016, 0.1293, 0.7355], ["O", 0.7203, 0.8076, 0.8481], ["Sc", 0.3409, 0.5806, 0.7347], ["O", 0.5863, 0.6959, 0.7952], ["O", 0.5247, 0.5145, 0.9624], ["O", 0.8162, 0.1515, 0.6483], ["O", 0.5604, 0.1413, 0.8153], ["Sc", 0.7224, 0.6203, 0.8484], ["O", 0.488, 0.5095, 0.6501], ["O", 0.3146, 0.3254, 0.8121], ["Si", 0.201, 0.907, 0.6906], ["O", 0.1522, 0.769, 0.7145], ["Sc", 0.5356, 0.328, 0.8158], ["O", 0.7034, 0.3547, 0.9618], ["O", 0.818, 0.3196, 0.9141], ["O", 0.7708, 0.1076, 0.8112], ["O", 0.661, 0.8451, 0.9629], ["Si", 0.8552, 0.4296, 0.9423], ["Sc", 0.9998, 0.9564, 0.7534], ["Si", 0.4362, 0.9775, 0.802], ["O", 0.8081, 0.6617, 0.6528], ["O", 0.8794, 0.54, 0.7023], ["Sc", 0.7423, 0.6638, 0.7728], ["O", 0.2007, 0.3415, 0.6498], ["Sc", 0.8736, 0.4497, 0.8759], ["O", 0.6438, 0.4932, 0.9068], ["Si", 0.9769, 0.7378, 0.9419], ["O", 0.9971, 0.9834, 0.9671], ["O", 0.4204, 0.9849, 0.7667], ["Si", 0.5064, 0.1439, 0.6702], ["Si", 0.4887, 0.388, 0.7418], ["O", 0.7923, 0.9006, 0.699], ["O", 0.628, 0.5422, 0.7314], ["N", 0.8928, 0.2824, 0.853], ["Si", 0.5314, 0.5239, 0.9257], ["O", 0.4613, 0.1294, 0.9067], ["N", 0.0285, 0.3639, 0.7931], ["Si", 0.6714, 0.8745, 0.7261], ["O", 0.9794, 0.4672, 0.6512], ["O", 0.535, 0.3026, 0.7659], ["Sc", 0.1711, 0.289, 0.7755], ["O", 0.0175, 0.1411, 0.8243], ["O", 0.6943, 0.8773, 0.6501], ["Sc", 0.0217, 0.1633, 0.8741], ["O", 0.3695, 0.4237, 0.7553], ["N", 0.541, 0.6763, 0.9133], ["O", 0.4993, 0.4659, 0.8521], ["N", 0.6772, 0.3416, 0.8552], ["O", 0.0559, 0.9784, 0.8622], ["N", 0.1379, 0.8136, 0.9598], ["Sc", 0.8968, 0.0332, 0.9385], ["O", 0.207, 0.3472, 0.8644], ["O", 0.1302, 0.4317, 0.7391], ["O", 0.5143, 0.7533, 0.7173]]}, "structure_after_r2scan": {"lattice_angstrom": [[9.228, 5.328, 0.0], [-9.228, 5.328, 0.0], [0.0, 0.0, 44.593]], "sites_fractional": [["Si", 0.998, 0.4959, 0.6156], ["Si", 0.1645, 0.836, 0.619], ["Si", 0.9973, 0.0017, 0.6153], ["Si", 0.1688, 0.3309, 0.6126], ["Si", 0.3303, 0.6634, 0.6148], ["Si", 0.3397, 0.1663, 0.6152], ["Si", 0.5019, 0.5032, 0.6132], ["Si", 0.6705, 0.84, 0.6142], ["Si", 0.5006, 0.0006, 0.6132], ["Si", 0.6663, 0.3303, 0.6136], ["Si", 0.8303, 0.6659, 0.6167], ["Si", 0.8308, 0.1643, 0.6116], ["C", 0.1649, 0.6671, 0.6026], ["C", 0.3328, 0.9993, 0.6009], ["C", 0.1697, 0.1637, 0.6017], ["C", 0.3333, 0.4996, 0.5992], ["C", 0.4983, 0.8316, 0.6014], ["C", 0.5011, 0.3348, 0.6008], ["C", 0.6673, 0.6697, 0.6009], ["C", 0.8352, 0.0012, 0.5985], ["C", 0.6663, 0.1664, 0.5986], ["C", 0.8325, 0.4999, 0.6015], ["C", 0.9975, 0.8335, 0.6025], ["C", 0.0017, 0.3316, 0.6002], ["Si", 0.1662, 0.6671, 0.5593], ["Si", 0.3325, 0.9996, 0.5586], ["Si", 0.1673, 0.1652, 0.5583], ["Si", 0.3332, 0.5002, 0.5575], ["Si", 0.4993, 0.8326, 0.5584], ["Si", 0.5001, 0.3333, 0.5581], ["Si", 0.6672, 0.6676, 0.5584], ["Si", 0.8338, 0.9997, 0.5573], ["Si", 0.6665, 0.1667, 0.5572], ["Si", 0.8333, 0.5004, 0.5587], ["Si", 0.9993, 0.8331, 0.5593], ["Si", 0.0006, 0.3333, 0.5579], ["C", 0.1667, 0.5, 0.5441], ["C", 0.3333, 0.8333, 0.5441], ["C", 0.1667, 1.0, 0.5441], ["C", 0.3333, 0.3333, 0.5441], ["C", 0.5, 0.6667, 0.5441], ["C", 0.5, 0.1667, 0.5441], ["C", 0.6667, 0.5, 0.5441], ["C", 0.8333, 0.8333, 0.5441], ["C", 0.6667, 1.0, 0.5441], ["C", 0.8333, 0.3333, 0.5441], ["C", 0.0, 0.6667, 0.5441], ["C", 0.0, 0.1667, 0.5441], ["Si", 0.1667, 0.5, 0.5016], ["Si", 0.3333, 0.8333, 0.5016], ["Si", 0.1667, 1.0, 0.5016], ["Si", 0.3333, 0.3333, 0.5016], ["Si", 0.5, 0.6667, 0.5016], ["Si", 0.5, 0.1667, 0.5016], ["Si", 0.6667, 0.5, 0.5016], ["Si", 0.8333, 0.8333, 0.5016], ["Si", 0.6667, 1.0, 0.5016], ["Si", 0.8333, 0.3333, 0.5016], ["Si", 0.0, 0.6667, 0.5016], ["Si", 0.0, 0.1667, 0.5016], ["C", 0.1667, 0.6667, 0.4875], ["C", 0.3333, 0.0, 0.4875], ["C", 0.1667, 0.1667, 0.4875], ["C", 0.3333, 0.5, 0.4875], ["C", 0.5, 0.8333, 0.4875], ["C", 0.5, 0.3333, 0.4875], ["C", 0.6667, 0.6667, 0.4875], ["C", 0.8333, 0.0, 0.4875], ["C", 0.6667, 0.1667, 0.4875], ["C", 0.8333, 0.5, 0.4875], ["C", 0.0, 0.8333, 0.4875], ["C", 0.0, 0.3333, 0.4875], ["Si", 0.1667, 0.6667, 0.4451], ["Si", 0.3333, 0.0, 0.4451], ["Si", 0.1667, 0.1667, 0.4451], ["Si", 0.3333, 0.5, 0.4451], ["Si", 0.5, 0.8333, 0.4451], ["Si", 0.5, 0.3333, 0.4451], ["Si", 0.6667, 0.6667, 0.4451], ["Si", 0.8333, 0.0, 0.4451], ["Si", 0.6667, 0.1667, 0.4451], ["Si", 0.8333, 0.5, 0.4451], ["Si", 0.0, 0.8333, 0.4451], ["Si", 0.0, 0.3333, 0.4451], ["C", 1.0, 0.5, 0.4312], ["C", 0.1667, 0.8333, 0.4312], ["C", 0.0, 0.0, 0.4312], ["C", 0.1667, 0.3333, 0.4312], ["C", 0.3333, 0.6667, 0.4312], ["C", 0.3333, 0.1667, 0.4312], ["C", 0.5, 0.5, 0.4312], ["C", 0.6667, 0.8333, 0.4312], ["C", 0.5, 1.0, 0.4312], ["C", 0.6667, 0.3333, 0.4312], ["C", 0.8333, 0.6667, 0.4312], ["C", 0.8333, 0.1667, 0.4312], ["Si", 1.0, 0.5, 0.3887], ["Si", 0.1667, 0.8333, 0.3887], ["Si", 0.0, 0.0, 0.3887], ["Si", 0.1667, 0.3333, 0.3887], ["Si", 0.3333, 0.6667, 0.3887], ["Si", 0.3333, 0.1667, 0.3887], ["Si", 0.5, 0.5, 0.3887], ["Si", 0.6667, 0.8333, 0.3887], ["Si", 0.5, 1.0, 0.3887], ["Si", 0.6667, 0.3333, 0.3887], ["Si", 0.8333, 0.6667, 0.3887], ["Si", 0.8333, 0.1667, 0.3887], ["C", 0.1667, 0.6667, 0.3745], ["C", 0.3333, 0.0, 0.3745], ["C", 0.1667, 0.1667, 0.3745], ["C", 0.3333, 0.5, 0.3745], ["C", 0.5, 0.8333, 0.3745], ["C", 0.5, 0.3333, 0.3745], ["C", 0.6667, 0.6667, 0.3745], ["C", 0.8333, 0.0, 0.3745], ["C", 0.6667, 0.1667, 0.3745], ["C", 0.8333, 0.5, 0.3745], ["C", 0.0, 0.8333, 0.3745], ["C", 0.0, 0.3333, 0.3745], ["H", 0.1667, 0.6667, 0.3505], ["H", 0.3333, 0.0, 0.3505], ["H", 0.1667, 0.1667, 0.3505], ["H", 0.3333, 0.5, 0.3505], ["H", 0.5, 0.8333, 0.3505], ["H", 0.5, 0.3333, 0.3505], ["H", 0.6667, 0.6667, 0.3505], ["H", 0.8333, 0.0, 0.3505], ["H", 0.6667, 0.1667, 0.3505], ["H", 0.8333, 0.5, 0.3505], ["H", 0.0, 0.8333, 0.3505], ["H", 0.0, 0.3333, 0.3505], ["Si", 0.9997, 0.4944, 0.0013], ["Si", 0.1567, 0.8257, 0.9986], ["Si", 0.9992, 0.9972, 0.0027], ["Si", 0.1681, 0.3325, 0.0004], ["Si", 0.338, 0.6705, 0.9995], ["Si", 0.3254, 0.1648, 0.9978], ["Si", 0.5038, 0.5018, 0.9988], ["Si", 0.6654, 0.8361, 0.0008], ["Si", 0.4981, 0.007, 0.9994], ["Si", 0.6717, 0.3366, 0.999], ["Si", 0.8335, 0.6697, 0.0018], ["Si", 0.8311, 0.1628, 0.9991], ["C", 0.1674, 0.664, 0.0129], ["C", 0.327, 0.9975, 0.0126], ["C", 0.1658, 0.1673, 0.015], ["C", 0.3362, 0.5019, 0.013], ["C", 0.5001, 0.8388, 0.0139], ["C", 0.5005, 0.3323, 0.0117], ["C", 0.6655, 0.6682, 0.014], ["C", 0.8314, 0.9993, 0.0147], ["C", 0.6678, 0.1692, 0.0134], ["C", 0.8346, 0.5014, 0.0143], ["C", 0.999, 0.8312, 0.0159], ["C", 0.9995, 0.3289, 0.0141], ["Si", 0.1671, 0.6664, 0.056], ["Si", 0.3314, 0.9993, 0.0556], ["Si", 0.1669, 0.1669, 0.0567], ["Si", 0.334, 0.5004, 0.056], ["Si", 0.4999, 0.8347, 0.0563], ["Si", 0.4999, 0.3327, 0.0554], ["Si", 0.6663, 0.667, 0.0565], ["Si", 0.8326, 1.0, 0.0567], ["Si", 0.6669, 0.1671, 0.0561], ["Si", 0.8333, 0.5, 0.0566], ["Si", 0.0003, 0.8329, 0.0572], ["Si", 0.9997, 0.3317, 0.0564], ["C", 0.1667, 0.5, 0.0705], ["C", 0.3333, 0.8333, 0.0705], ["C", 0.1667, 1.0, 0.0705], ["C", 0.3333, 0.3333, 0.0705], ["C", 0.5, 0.6667, 0.0705], ["C", 0.5, 0.1667, 0.0705], ["C", 0.6667, 0.5, 0.0705], ["C", 0.8333, 0.8333, 0.0705], ["C", 0.6667, 1.0, 0.0705], ["C", 0.8333, 0.3333, 0.0705], ["C", 0.0, 0.6667, 0.0705], ["C", 0.0, 0.1667, 0.0705], ["Si", 0.1667, 0.5, 0.1129], ["Si", 0.3333, 0.8333, 0.1129], ["Si", 0.1667, 1.0, 0.1129], ["Si", 0.3333, 0.3333, 0.1129], ["Si", 0.5, 0.6667, 0.1129], ["Si", 0.5, 0.1667, 0.1129], ["Si", 0.6667, 0.5, 0.1129], ["Si", 0.8333, 0.8333, 0.1129], ["Si", 0.6667, 1.0, 0.1129], ["Si", 0.8333, 0.3333, 0.1129], ["Si", 0.0, 0.6667, 0.1129], ["Si", 0.0, 0.1667, 0.1129], ["C", 0.1667, 0.6667, 0.1271], ["C", 0.3333, 0.0, 0.1271], ["C", 0.1667, 0.1667, 0.1271], ["C", 0.3333, 0.5, 0.1271], ["C", 0.5, 0.8333, 0.1271], ["C", 0.5, 0.3333, 0.1271], ["C", 0.6667, 0.6667, 0.1271], ["C", 0.8333, 0.0, 0.1271], ["C", 0.6667, 0.1667, 0.1271], ["C", 0.8333, 0.5, 0.1271], ["C", 0.0, 0.8333, 0.1271], ["C", 0.0, 0.3333, 0.1271], ["Si", 0.1667, 0.6667, 0.1694], ["Si", 0.3333, 0.0, 0.1694], ["Si", 0.1667, 0.1667, 0.1694], ["Si", 0.3333, 0.5, 0.1694], ["Si", 0.5, 0.8333, 0.1694], ["Si", 0.5, 0.3333, 0.1694], ["Si", 0.6667, 0.6667, 0.1694], ["Si", 0.8333, 0.0, 0.1694], ["Si", 0.6667, 0.1667, 0.1694], ["Si", 0.8333, 0.5, 0.1694], ["Si", 0.0, 0.8333, 0.1694], ["Si", 0.0, 0.3333, 0.1694], ["C", 1.0, 0.5, 0.1834], ["C", 0.1667, 0.8333, 0.1834], ["C", 0.0, 0.0, 0.1834], ["C", 0.1667, 0.3333, 0.1834], ["C", 0.3333, 0.6667, 0.1834], ["C", 0.3333, 0.1667, 0.1834], ["C", 0.5, 0.5, 0.1834], ["C", 0.6667, 0.8333, 0.1834], ["C", 0.5, 1.0, 0.1834], ["C", 0.6667, 0.3333, 0.1834], ["C", 0.8333, 0.6667, 0.1834], ["C", 0.8333, 0.1667, 0.1834], ["Si", 1.0, 0.5, 0.2258], ["Si", 0.1667, 0.8333, 0.2258], ["Si", 0.0, 0.0, 0.2258], ["Si", 0.1667, 0.3333, 0.2258], ["Si", 0.3333, 0.6667, 0.2258], ["Si", 0.3333, 0.1667, 0.2258], ["Si", 0.5, 0.5, 0.2258], ["Si", 0.6667, 0.8333, 0.2258], ["Si", 0.5, 1.0, 0.2258], ["Si", 0.6667, 0.3333, 0.2258], ["Si", 0.8333, 0.6667, 0.2258], ["Si", 0.8333, 0.1667, 0.2258], ["C", 0.1667, 0.6667, 0.24], ["C", 0.3333, 0.0, 0.24], ["C", 0.1667, 0.1667, 0.24], ["C", 0.3333, 0.5, 0.24], ["C", 0.5, 0.8333, 0.24], ["C", 0.5, 0.3333, 0.24], ["C", 0.6667, 0.6667, 0.24], ["C", 0.8333, 0.0, 0.24], ["C", 0.6667, 0.1667, 0.24], ["C", 0.8333, 0.5, 0.24], ["C", 0.0, 0.8333, 0.24], ["C", 0.0, 0.3333, 0.24], ["H", 0.1667, 0.6667, 0.264], ["H", 0.3333, 0.0, 0.264], ["H", 0.1667, 0.1667, 0.264], ["H", 0.3333, 0.5, 0.264], ["H", 0.5, 0.8333, 0.264], ["H", 0.5, 0.3333, 0.264], ["H", 0.6667, 0.6667, 0.264], ["H", 0.8333, 0.0, 0.264], ["H", 0.6667, 0.1667, 0.264], ["H", 0.8333, 0.5, 0.264], ["H", 0.0, 0.8333, 0.264], ["H", 0.0, 0.3333, 0.264], ["N", 0.1616, 0.8517, 0.6556], ["Si", 0.8356, 0.0161, 0.668], ["O", 0.1917, 0.8568, 0.8917], ["O", 0.9567, 0.8291, 0.9149], ["O", 0.9006, 0.1631, 0.6949], ["O", 0.358, 0.1662, 0.8517], ["O", 0.914, 0.7328, 0.7346], ["O", 0.6512, 0.3024, 0.6506], ["O", 0.3268, 0.6318, 0.6519], ["O", 0.5131, 0.8957, 0.9202], ["O", 0.8585, 0.2938, 0.7412], ["O", 0.9224, 0.5773, 0.9231], ["O", 0.1359, 0.001, 0.7059], ["Sc", 0.4788, 0.3057, 0.8852], ["O", 0.2932, 0.9428, 0.8212], ["Si", 0.0298, 0.8271, 0.8821], ["O", 0.9226, 0.668, 0.8659], ["O", 0.5087, 0.0177, 0.6496], ["Sc", 0.774, 0.9004, 0.8101], ["O", 0.3788, 0.0142, 0.6966], ["O", 0.1782, 0.3306, 0.9635], ["Si", 0.5079, 0.7678, 0.9411], ["O", 0.3446, 0.5755, 0.8287], ["O", 0.3698, 0.1765, 0.6543], ["Si", 0.3378, 0.4935, 0.6634], ["Si", 0.4364, 0.6928, 0.8022], ["Sc", 0.8345, 0.3319, 0.6788], ["O", 0.3663, 0.368, 0.918], ["O", 0.9796, 0.124, 0.7476], ["O", 0.9867, 0.4675, 0.9649], ["O", 0.1671, 0.085, 0.777], ["Sc", 0.6259, 0.1133, 0.9213], ["Sc", 0.7724, 0.6472, 0.695], ["O", 0.9089, 0.835, 0.7931], ["Sc", 0.1754, 0.0631, 0.8217], ["O", 0.6921, 0.5255, 0.8107], ["O", 0.4053, 0.2566, 0.7167], ["Si", 0.8597, 0.1486, 0.7307], ["O", 0.6894, 0.02, 0.7317], ["Sc", 0.2397, 0.203, 0.6873], ["N", 0.2998, 0.1576, 0.9596], ["Si", 0.3177, 0.4193, 0.8402], ["O", 0.8214, 0.1474, 0.962], ["Sc", 0.3685, 0.9924, 0.8671], ["O", 0.8166, 0.0218, 0.8973], ["O", 0.3185, 0.4399, 0.6973], ["Si", 0.6765, 0.1887, 0.8488], ["Sc", 0.6245, 0.8673, 0.8819], ["O", 0.3415, 0.6634, 0.7729], ["Si", 0.0054, 0.4132, 0.7607], ["O", 0.4824, 0.855, 0.8159], ["Si", 0.233, 0.2491, 0.9403], ["O", 0.4925, 0.0303, 0.963], ["O", 0.8356, 0.6749, 0.965], ["Si", 0.9146, 0.2129, 0.8158], ["O", 0.6255, 0.2052, 0.6983], ["O", 0.7554, 0.8369, 0.7525], ["N", 0.5866, 0.0412, 0.8711], ["O", 0.0019, 0.5642, 0.7577], ["Sc", 0.3067, 0.9857, 0.9397], ["O", 0.3656, 0.6886, 0.9628], ["O", 0.0954, 0.159, 0.9174], ["O", 0.9856, 0.0312, 0.6522], ["Si", 0.9971, 0.6426, 0.7268], ["Sc", 0.4972, 0.1228, 0.7357], ["O", 0.7138, 0.7949, 0.8511], ["Sc", 0.343, 0.5791, 0.7344], ["O", 0.5912, 0.7015, 0.7961], ["O", 0.5223, 0.5142, 0.9622], ["O", 0.8169, 0.1488, 0.6484], ["O", 0.5673, 0.1405, 0.8172], ["Sc", 0.7019, 0.6025, 0.8534], ["O", 0.4872, 0.5057, 0.6504], ["O", 0.2984, 0.3082, 0.8121], ["Si", 0.201, 0.8986, 0.6904], ["O", 0.1562, 0.7604, 0.7143], ["Sc", 0.5269, 0.3243, 0.8162], ["O", 0.702, 0.3504, 0.9614], ["O", 0.8197, 0.3163, 0.9136], ["O", 0.7728, 0.0796, 0.8], ["O", 0.6575, 0.8436, 0.9631], ["Si", 0.8546, 0.4244, 0.9421], ["Sc", 0.9985, 0.9442, 0.752], ["Si", 0.4413, 0.9754, 0.8034], ["O", 0.8084, 0.6565, 0.653], ["O", 0.8826, 0.5299, 0.7024], ["Sc", 0.7406, 0.6546, 0.7739], ["O", 0.2001, 0.3381, 0.6499], ["Sc", 0.8719, 0.4462, 0.8751], ["O", 0.6334, 0.497, 0.9047], ["Si", 0.9719, 0.7324, 0.9421], ["O", 0.992, 0.9828, 0.967], ["O", 0.4337, 0.9854, 0.7682], ["Si", 0.5056, 0.1409, 0.6703], ["Si", 0.4872, 0.3823, 0.7421], ["O", 0.8, 0.8946, 0.6979], ["O", 0.6316, 0.5303, 0.7315], ["N", 0.8634, 0.265, 0.8481], ["Si", 0.5236, 0.5242, 0.9255], ["O", 0.4456, 0.1232, 0.9073], ["N", 0.0277, 0.3469, 0.7928], ["Si", 0.6756, 0.862, 0.7245], ["O", 0.9789, 0.464, 0.6512], ["O", 0.5297, 0.2952, 0.7668], ["Sc", 0.1709, 0.2814, 0.7733], ["O", 0.9928, 0.1137, 0.8264], ["O", 0.6958, 0.8762, 0.65], ["Sc", 0.0128, 0.1446, 0.8737], ["O", 0.3765, 0.4274, 0.7565], ["N", 0.5307, 0.6755, 0.9135], ["O", 0.4783, 0.4527, 0.8524], ["N", 0.6655, 0.3434, 0.8586], ["O", 0.0523, 0.9652, 0.8623], ["N", 0.1323, 0.8091, 0.9602], ["Sc", 0.8891, 0.0293, 0.9387], ["O", 0.1882, 0.3375, 0.8635], ["O", 0.1343, 0.4227, 0.7399], ["O", 0.5203, 0.7387, 0.715]]}, "definitions": "The barrier for holes is the channel's valence edge less the insulator's, and that for electrons is the insulator's conduction edge less the channel's. By our own rule, the glass's valence edge passes over one filled level for every 20 anions, which in oxides usually puts it 0.2 to 0.7 eV under the highest, and with nitrogen can put it further. Its conduction edge passes over up to as many empty levels that are spread over fewer than ten atoms.", "run_times": ["r²SCAN and HSE06 on the channel's crystal (8 atoms): 8 s on 16 vCPUs (Intel Xeon).", "melt, quench and vibrations of the glass with PET-MAD, 6 runs (112 atoms): 2,454 to 2,756 s each on 4 vCPUs (AMD EPYC).", "r²SCAN relaxation of the glass in the DFT code, 6 runs (112 atoms): 258 to 457 s each on 16 vCPUs (Intel Xeon).", "levels of the glass in the DFT code, once with HSE06 and twice with dielectric-dependent PBE0, 6 runs (112 atoms): 338 to 766 s each on 16 vCPUs (Intel Xeon).", "melt and quench of the insulator on the channel with PET-MAD, 10 runs (286 atoms): 580 to 1,514 s each on 16 vCPUs (AMD EPYC, Intel Xeon).", "r²SCAN relaxation of the stack in the DFT code, 10 runs (382 atoms): 245 to 644 s each on 16 vCPUs (Intel Xeon)."]}